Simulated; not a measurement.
{"material": "Two layers of H-MoTe₂, parallel, in a vertical field", "series": ["Two layers of H-MoTe₂, parallel: the vertical field changes"], "method": "Plane-wave PAW DFT in VASP, for free-standing layers, in r²SCAN+rVV10, rev-vdW-DF2 and LDA at 380 eV and 12×12 k-points. Each method's structures were relaxed with no field or carriers, and their atoms are held, so only the electrons respond. A uniform field is applied across the layers, with a dipole correction. The stated field is the one in the vacuum, which is D/ε₀, and is positive upward. HSE06 gives single points on the r²SCAN+rVV10 structures, at 350 eV and 9×9 k-points. Levels are generalised Kohn–Sham ones, on the mesh and the lines of symmetry, or for HSE06 on its mesh and at the main method's edges and valleys. There is no spin or spin–orbit coupling. Each layer's type of structure is assumed, and it may never have been made in that form. The FFT grids are set by hand, so that compared runs share them, and VASP warns wherever one is under its accurate size.", "definitions": "A stacking's letters are its planes' sites from the bottom, with capitals for the anions and a space between layers. Two layers are parallel if the sites run the same way from the first plane of each to its second. In the eclipsed stacking the facing anions lie over each other, and the hollow ones are a third and two thirds of the cell's long diagonal from it. The bridge lies midway between the hollows. The second hollow is the first's mirror image, and so has these gaps and energies, and the opposite steps, at the opposite fields. The potential's step is the electrostatic potential in the vacuum above less that below, and so is positive where the dipole points up. Here the applied field's own drop is taken out, so the step has the layers' own dipole and the induced one. The screened thickness is the step's slope against the field, which for a uniform slab is its thickness times 1 − 1/ε. A gap is null where it wasn't calculated, or where the vacuum's own levels come near the conduction edge. Each list runs over the stated points.", "known_errors": ["The response to a field wasn't checked against measurements. With no field, r²SCAN+rVV10's steps are 10% off measured ones in bilayers and 20% in thicker stacks, for BN and dichalcogenides. It puts MoS₂'s above those of WS₂, MoSe₂ and WSe₂, where the one study of all four puts it lowest.", "With the atoms held, the lattice's own response is missing.", "Band edges and gaps weren't checked against measurements. These methods' gaps, HSE06's included, are usually under a free layer's quasiparticle gap."], "fields_V_per_nm": [-2, -1, -0.4, 0, 0.4, 1, 2], "first hollow (AbA BcB)": {"potential's_step_mV": {"r²SCAN+rVV10": [-2564.7, -1308.0, -554.4, -51.7, 450.8, 1204.5, 2461.0], "LDA": [-2598.5, -1333.8, -575.2, -69.4, 436.5, 1195.0, 2459.6], "HSE06": [-2546.7, null, null, -51.1, null, null, 2444.1]}, "screened_thickness_A": {"r²SCAN+rVV10": 12.56, "LDA": 12.65, "HSE06": 12.48}, "gap_eV": {"r²SCAN+rVV10": [1.064, 1.149, 1.168, 1.134, 1.1, 1.048, 0.963], "LDA": [0.973, 0.973, 0.97, 0.966, 0.963, 0.955, 0.934], "HSE06": [1.384, null, null, 1.467, null, null, 1.284]}}, "energies_meV_per_cell": {"the bridge over the first hollow (AbA BcB)": {"r²SCAN+rVV10": [18.99, 18.7, 18.52, 18.4, 18.27, 18.08, 17.75], "LDA": [27.13, 26.78, 26.56, 26.4, 26.24, 25.99, 25.54]}}, "r²SCAN+rVV10_structure_of_the_first_hollow": {"cell_A": [[3.0624, -1.7681, 0.0], [3.0624, 1.7681, 0.0], [0.0, 0.0, 25.0]], "fractional_positions": {"Te": "0.0000 0.0000 0.2847; 0.0000 0.0000 0.4286; 0.3333 0.3333 0.5714; 0.3333 0.3333 0.7153", "Mo": "0.3333 0.3333 0.3566; 0.6667 0.6667 0.6434"}}, "run_times": ["r²SCAN+rVV10 relaxation in VASP, 3 runs (3 to 6 atoms): 48 to 363 s each on 8 vCPUs (AMD EPYC, Intel Xeon).", "r²SCAN+rVV10 relaxation in VASP (6 atoms): 381 s on 16 vCPUs (AMD EPYC).", "r²SCAN+rVV10 single point and bands in a field in VASP, 6 runs (6 atoms): 103 to 204 s each on 16 vCPUs (AMD EPYC, Intel Xeon).", "r²SCAN+rVV10 single point and bands in VASP (6 atoms): 130 s on 16 vCPUs (Intel Xeon).", "r²SCAN+rVV10 single point and bands in a field in VASP, 6 runs (6 atoms): 74 to 189 s each on 32 vCPUs (AMD EPYC, Intel Xeon).", "r²SCAN+rVV10 single point and bands in VASP (6 atoms): 86 s on 32 vCPUs (AMD EPYC).", "rev-vdW-DF2 relaxation in VASP, 3 runs (3 to 6 atoms): 74 to 173 s each on 8 vCPUs (AMD EPYC).", "rev-vdW-DF2 single point and bands in a field in VASP, 6 runs (6 atoms): 106 to 249 s each on 8 vCPUs (AMD EPYC).", "rev-vdW-DF2 single point and bands in VASP (6 atoms): 124 s on 8 vCPUs (AMD EPYC).", "rev-vdW-DF2 single point and bands in a field in VASP, 6 runs (6 atoms): 96 to 297 s each on 16 vCPUs (AMD EPYC, Intel Xeon).", "rev-vdW-DF2 single point and bands in VASP (6 atoms): 77 s on 16 vCPUs (AMD EPYC).", "LDA relaxation in VASP, 3 runs (3 to 6 atoms): 40 to 221 s each on 8 vCPUs (AMD EPYC).", "LDA single point and bands in a field in VASP, 6 runs (6 atoms): 100 to 158 s each on 8 vCPUs (AMD EPYC).", "LDA single point and bands in VASP (6 atoms): 80 s on 8 vCPUs (AMD EPYC).", "LDA single point and bands in a field in VASP, 6 runs (6 atoms): 59 to 108 s each on 16 vCPUs (AMD EPYC, Intel Xeon).", "LDA single point and bands in VASP (6 atoms): 61 s on 16 vCPUs (AMD EPYC).", "HSE06-D3(BJ) single point in VASP, 3 runs (6 atoms): 775 to 2,085 s each on 32 vCPUs (AMD EPYC, Intel Xeon)."]}